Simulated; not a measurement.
{"formula": "KCa2YBr8", "space_group": "P2/m", "property": "spin–orbit splittings at the band edges", "method": {"name": "r²SCAN with spin–orbit coupling", "program": "dft", "known_error": "In our tests on 11 semiconductors with no atom heavier than tellurium, r²SCAN's split-off energies were typically 5% under the measured ones (in Carrier and Wei, arXiv:cond-mat/0403409), while its gaps are usually too narrow, and its spin splittings have had only one test against measurement (Sakano et al., arXiv:1205.3005)."}, "notes": ["The bands, and so the gap, were made self-consistent with spin–orbit coupling, with no atom moved.", "The crystal has an inversion, which with time reversal keeps every level twofold, so no band's spins are split.", "Coordinates of k are in the reciprocal axes of the conventional cell.", "The remaining notes are on the crystal's structure and ground state.", "The gap of a halide in r²SCAN+rVV10 is typically 25 to 35% too narrow, by our tests."], "caution": "Some of these results are doubtful; see the notes after them.", "values": {"r²SCAN_gap_without_the_coupling_eV": 4.41, "r²SCAN_gap_with_the_coupling_eV": 4.31, "valence_top_at": "Γ", "conduction_bottom_at": "zone-boundary point k = (0, 0, 0.5)", "valence_spin_splitting_meV": 0, "valence_spin_splitting_coefficient_α_eV_Å": 0, "conduction_spin_splitting_meV": 0, "conduction_spin_splitting_coefficient_α_eV_Å": 0}, "structure": {"cell": {"a": 6.555, "b": 8.845, "c": 6.947, "beta": 90.31}, "sites": [["K", "1a", 0, 0, 0], ["Ca", "2l", 0.5, 0.2465, 0.5], ["Y", "1b", 0, 0.5, 0], ["Br", "2m", 0.2621, 0, 0.6327], ["Br", "2n", 0.2507, 0.5, 0.6631], ["Br", "4o", 0.2505, 0.2794, 0.1577]], "relaxed_in": "r²SCAN+rVV10", "starting_structure": "a calculated one from the Alexandria database"}, "ground_state": {"method": "r²SCAN+rVV10", "program": "dft", "energy_above_hull_meV_per_atom": 46, "magnetic_order": "none"}, "notes_on_the_results": {"notes": ["Without the coupling, the conduction edge at the zone-boundary point k = (0, 0, 0.5) has three levels within 241 meV. With it, the second pair of levels there lies 59 meV higher than the first, and the third 254 meV higher. The closest fit to one threefold level has a split-off energy of 60 meV. That doesn't count as a value, since unrelated levels can fit an energy so far under their spread by chance.", "Without the coupling, the valence edge isn't a threefold level that lies clear of the other bands, so it gets no split-off energy."]}, "run_times": {"this_property": ["r²SCAN single point, 2 runs (12 atoms): 6 s (24 k-points) and 15 s (96 k-points) on 4 vCPUs (Intel Xeon).", "r²SCAN single point with band energies (12 atoms, 24 k-points, bands at 68 k-points): 11 s on 16 vCPUs (Intel Xeon).", "r²SCAN single point with band energies (12 atoms, 24 k-points, bands at 28 k-points): 18 s on 4 vCPUs (Intel Xeon).", "r²SCAN+SOC single point with band energies (12 atoms, 24 k-points, with a search for the band edges over many further k-points): 13 s on 16 vCPUs (Intel Xeon).", "Together these used 9.0 vCPU-minutes."]}}